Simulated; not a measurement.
{"formula": "Sr12MgAg5", "space_group": "Immm", "property": "magnetic ground state among collinear orders", "method": {"name": "r²SCAN", "program": "dft", "known_error": "On metals with no moment on V to Ni or in an f shell in our tests, it told rightly whether a magnet has a net moment or is an antiferromagnet in 4 of 7, gave moments to 7 of 18 that have no magnetic order, and made weak magnets' moments several times too large. Its competing phases and elements may have used any of our builds. Put on one zero, their energies agreed within 0.13 meV per atom in nine of ten, but about one magnetic run in fifty ended in another state."}, "notes": ["The moments are spins alone, and a site's is that within a sphere whose radius is about 0.4 of its atom's shortest bond.", "The polarisation is averaged over about 0.1 eV.", "r²SCAN can give a metal moments that are too large, or that the real one lacks, and can choose the wrong order."], "caution": "Some of these results are doubtful; see the notes after them.", "values": {"magnetic_order": "ferromagnetic", "kind_of_order_is_decided_in_this_method": true, "net_moment_μB_per_formula_unit": 1.04, "magnetisation_T": 0.017, "site_moments_μB": {"Mg": 0.19}, "spin_polarisation_at_fermi_level_percent": 5, "list_of_orders": [{"order": "parallel spins", "energy_meV_per_magnetic_atom": 0}, {"order": "no moments", "energy_meV_per_magnetic_atom": 26}]}, "structure": {"cell": {"a": 10.722, "b": 11.084, "c": 11.928}, "sites": [["Sr", "8l", 0, 0.1903, 0.2715], ["Sr", "8m", 0.3049, 0, 0.1719], ["Sr", "8n", 0.2146, 0.3192, 0], ["Mg", "2a", 0, 0, 0], ["Ag", "2c", 0.5, 0.5, 0], ["Ag", "4h", 0, 0.3608, 0.5], ["Ag", "4j", 0.5, 0, 0.3804]], "relaxed_in": "r²SCAN", "starting_structure": "a calculated one from the Alexandria database"}, "ground_state": {"method": "r²SCAN", "program": "dft", "energy_above_hull_meV_per_atom": 20}, "notes_on_the_results": {"notes": ["By their coarse meshes of k-points, the list's energies can be several meV off.", "This is the lowest state found from four collinear starts. The list's distances and energies, per Mg, are from rougher runs with fewer k-points, on the structure relaxed from parallel spins. With the two compared states relaxed and with the full k-points, the best other state lies 23 meV per Mg higher. Most of the moment lies outside the spheres of the atoms that count as magnetic, so these energies aren't couplings between those atoms' spins."]}}